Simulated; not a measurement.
{"formula": "LiCrGeTe3", "space_group": "P2_1/m", "property": "relaxed structure and formation energy", "method": {"name": "r²SCAN+rVV10", "program": "dft", "known_error": "On layered crystals in our tests, it missed measured formation enthalpies by 0.08 eV per atom and volumes by 1.9% on average. Its competing phases and elements may have used any of our builds. Put on one zero, their energies agreed within 0.13 meV per atom in nine of ten, but about one magnetic run in fifty ended in another state."}, "notes": ["A learned potential took the relaxation's first steps, and DFT finished it. No distortion of lower symmetry was looked for, except any that an order of spins or orbitals brings, so the crystal may be unstable against one.", "The values with spin–orbit coupling rest on a further run, with no atom moved and the spins started along c. All the others leave it out.", "The hull is built from a list of measured and predicted phases of these elements, in the same method. Most of those were relaxed by a learned potential and then loosely by DFT, which in a few left the potential's cell as it was.", "In our tests the cohesive energies of 22 transition metals missed by 0.4 eV per atom on average, and a compound carries its elements' errors in proportion.", "A label such as Te1 counts that element's sites, in the structure's order.", "Our list of phases has no other structure of this formula, so none was compared.", "Its gap is called direct or indirect in the zone of the magnetic cell, which is twice as large as the crystal's primitive cell and folds its bands.", "Without a U, the gap in r²SCAN+rVV10 of a compound with moments on an open d shell can be several times too narrow.", "With spin–orbit coupling a gap in r²SCAN+rVV10 is usually too narrow, so it needn't be nearer the real one than the gap without.", "r²SCAN+rVV10 can choose the wrong magnetic order, or give one to a crystal that really has none."], "caution": "Some of these results are doubtful; see the notes after them.", "structure": {"cell": {"a": 6.601, "b": 4.03, "c": 11.5, "beta": 99.3}, "sites": [["Li", "2e", 0.0362, 0.25, 0.1496], ["Cr", "2e", 0.5406, 0.25, 0.1539], ["Ge", "2e", 0.3852, 0.25, 0.5525], ["Te", "2e", 0.2607, 0.25, 0.9475], ["Te", "2e", 0.6688, 0.25, 0.7502], ["Te", "2e", 0.8315, 0.25, 0.3608]], "relaxed_in": "r²SCAN+rVV10", "before_relaxation": {"source": "a calculated one from the Open Quantum Materials Database", "space_group": "P2_1/m", "cell": {"a": 6.644, "b": 4.059, "c": 11.65, "beta": 99.48}, "sites": [["Li", "2e", 0.0239, 0.25, 0.1525], ["Cr", "2e", 0.54, 0.25, 0.153], ["Ge", "2e", 0.3914, 0.25, 0.5551], ["Te", "2e", 0.2661, 0.25, 0.9482], ["Te", "2e", 0.6702, 0.25, 0.7554], ["Te", "2e", 0.8265, 0.25, 0.3589]]}}, "values": {"formation_energy_eV_per_atom": -0.49, "energy_above_hull_meV_per_atom": 39, "cohesive_energy_eV_per_atom": 3.31, "band_gap_eV": 0.49, "gap_is_direct": false, "least_direct_gap_eV": 0.7, "density_g_per_cm3": 5.66, "volume_Å3_per_atom": 25.16, "magnetic_order": "antiferromagnetic", "kind_of_order_is_decided_in_this_method": true, "net_moment_μB_per_formula_unit": 0.0, "formation_energy_with_spin_orbit_eV_per_atom": -0.483, "band_gap_with_spin_orbit_eV": 0.35, "dimensions_of_bonding": 2, "is_polar": false, "nearest_neighbours_Å": {"Ge–Te": 2.7, "Cr–Te": 2.76, "Li–Te": 2.91}, "neighbours": {"Li": "6 Te (4 at 2.91, 1 at 2.95 and 1 at 2.96 Å) and 2 Cr at 3.28 and 3.32 Å [LiTe₆ octahedron, angles 86 to 95°]", "Cr": "6 Te (3 at 2.76, 2 at 2.77 and 1 at 2.81 Å) and 2 Li at 3.28 and 3.32 Å [CrTe₆ octahedron, angles 86 to 94°]", "Ge": "3 Te (1 at 2.70 and 2 at 2.75 Å) and 2 Ge at 2.90 Å [GeTe₃, with angles of 91 and 94°]", "Te1": "3 Cr at 2.76 Å and 3 Li (2 at 2.91 and 1 at 2.95 Å)", "Te2": "1 Ge at 2.70 Å, 2 Cr at 2.77 Å and 2 Li at 2.91 Å", "Te3": "2 Ge at 2.75 Å, 1 Cr at 2.81 Å and 1 Li at 2.96 Å"}, "shortest_distances_of_other_pairs_Å": {"Cr–Ge": 3.89, "Li–Li": 3.95}, "lowest_mixture_of_other_formulas": [{"formula": "CrGeTe3", "space_group": "R-3", "share_of_atoms": 0.556, "formation_energy_eV_per_atom": -0.301, "structure_is_from": "the Materials Project"}, {"formula": "LiCrTe2", "space_group": "P-3m1", "share_of_atoms": 0.222, "formation_energy_eV_per_atom": -0.745, "structure_is_by_analogy": true}, {"formula": "Li2Te", "space_group": "Fm-3m", "share_of_atoms": 0.167, "formation_energy_eV_per_atom": -1.178, "structure_is_from": "the Materials Project"}, {"formula": "Ge", "share_of_atoms": 0.056}], "energy_above_that_mixture_meV_per_atom": 39}, "notes_on_the_results": {"notes": ["Through its 6 Te, Li shares faces with 2 Cr, edges with 4 Li, and corners with 8 Cr and 4 Ge. Through its 6 Te, Cr shares faces with 2 Li, edges with 4 Cr and 2 Ge, and corners with 8 Li. Through its 3 Te, Ge shares edges with 2 Cr, and corners with 4 Li and 2 Ge (Ge–Te–Ge 94°).", "The strongest bonds, judged by their lengths, form layers, and the shortest contact between those is Ge–Ge at 2.90 Å.", "The formation energy is relative to bcc Li, antiferromagnetic bcc Cr, diamond Ge and trigonal Te.", "Its band edges weren't searched for again with spin–orbit coupling, so its gap with that may be too wide."]}, "run_times": {"relaxation_and_ground_state": ["The learned potential PET-OMat, first guess at the structure, which DFT may not use (12 atoms): 9 s on 4 vCPUs (AMD EPYC).", "r²SCAN+rVV10 single point, 6 runs (12 atoms, spin-polarised): from 13 s (36 k-points) to 28 s (48 k-points, light settings) on 4 vCPUs (Intel Xeon), summing to 2.2 min.", "r²SCAN+rVV10 single point, 11 runs (spin-polarised): from 5 s (12 atoms, 50 k-points, light settings) to 27 s (48 atoms, 12 k-points, light settings) on 16 vCPUs, summing to 3.0 min.", "r²SCAN+rVV10 relaxation, 4 runs (spin-polarised): from 16 s (12 atoms, 140 k-points, 2 steps) to 63 s (24 atoms, 70 k-points, 4 steps) on 16 vCPUs (Intel Xeon), summing to 2.3 min.", "r²SCAN+rVV10 single point with band energies, 4 runs (24 atoms, spin-polarised): from 19 s (20 k-points, bands at 13 k-points) to 86 s (70 k-points, bands at 83 k-points) on 16 vCPUs (Intel Xeon), summing to 2.9 min.", "r²SCAN+rVV10+SOC single point with band energies (24 atoms, 20 k-points, bands at 13 k-points): 82 s on 16 vCPUs (Intel Xeon).", "Together these used 2.7 vCPU-hours."]}}